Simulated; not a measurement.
{"material": "Ni₃In with Pb on 2 of 6 In sites", "family": "alloyed compounds of solder joints and wire bonds", "design": {"compound": "Ni3In", "pad_additive": "none", "pad_percent": 30, "solder_additive": "Pb", "solder_percent": 30}, "formula": "Ni9In2Pb", "started_from": "a structure of the plain compound from a list of calculated crystals, which a learned potential may have relaxed", "space_group_of_that_start": "P6_3/mmc", "method": "r²SCAN, at 0 K, with the cell and atoms relaxed and without spin–orbit coupling", "check_against_measurements": {"summary": "For plain compounds the change of volume passed its check against diffraction, where differences between two missed by 1.6 percentage points (root mean square, 106 crystals), or 2.1 for those of Fe and Co (19). So did an additive's effect on it in alloys without Fe or Co, missing by 0.8 in 10 series. The heat was compared with calorimetry on 52 crystals, and on 11 additions, whose effects it missed by 3.7 kJ for each mole of atoms, against a bar of 2.5, and the energy above rivals is unchecked.", "properties": {"change of volume": {"bar": "missed, with an error in an additive's effect of 1.01 percentage points in alloys with Fe or Co, the only ones that missed, against a bar of 1 and 1.7 for predicting no change", "least_change_taken_as_resolved": "2.2 percentage points"}, "heat of reaction": {"bar": "missed, with an error in a change of 11 kJ for each mole of atoms, against a bar of 8 and 27 for predicting no change", "least_change_taken_as_resolved": "11.1 kJ/mol of atoms"}}}, "warnings": "The compound is in the lowest of the ordered structures that were tried, which isn't always the one that is known, and it may form only when hot or under pressure. Most measured compounds of Cu, Ni, Fe and Co give out more heat than is calculated, so a positive heat needn't mean that one doesn't form. The rivals are the elements and a list of binary compounds, calculated in the same way, with no solid solutions or ternary compounds. Phonons aren't tested.", "volume_change_on_forming_from_the_solid_elements_percent": -13.3, "heat_of_formation_kJ_per_mole_of_atoms": 1.77, "energy_above_its_rivals_kJ_per_mole_of_atoms": 8.93, "rivals_lowest_mixture_by_shares_of_the_atoms": {"Ni": 0.583, "Pb": 0.083, "NiIn": 0.333}, "largest_move_of_an_atom_on_relaxing_angstrom": 0.04, "largest_strain_of_the_cells_shape_percent": 0.1, "passes_the_test_of_stability": true, "test_of_stability": "On relaxing, no atom moves by over 0.6 Å and the cell's shape strains by at most 12%. The crystal also lies at most 5 kJ for each mole of atoms above its rivals, or, if the compound without additives already lies above its own rivals, at most 5 kJ more than that.", "volume_cubic_angstrom_per_atom": 12.886, "density_g_per_cm3": 10.363, "structure_before_relaxing": {"cell_angstrom": [[4.9807, -4.6064, 0.0], [4.9807, 4.6064, 0.0], [-0.7204, 0.0, 6.746]], "symbols": ["In", "In", "Ni", "Ni", "Ni", "Ni", "Ni", "Ni", "In", "In", "Ni", "Ni", "Ni", "Ni", "Ni", "Ni", "Pb", "Pb", "Ni", "Ni", "Ni", "Ni", "Ni", "Ni"], "fractional_positions": [[0.08333, 0.25, 0.08333], [0.25, 0.08333, 0.58333], [0.2401, 0.42656, 0.41667], [0.41667, 0.07344, 0.2401], [0.59323, 0.25, 0.59323], [0.09323, 0.90677, 0.25], [0.91667, 0.2599, 0.42656], [0.7401, 0.08333, 0.07344], [0.75, 0.91667, 0.41667], [0.91667, 0.75, 0.91667], [0.90677, 0.09323, 0.75], [0.08333, 0.7401, 0.57344], [0.2599, 0.91667, 0.92656], [0.7599, 0.57344, 0.58333], [0.58333, 0.92656, 0.7599], [0.40677, 0.75, 0.40677], [0.41667, 0.58333, 0.75], [0.58333, 0.41667, 0.25], [0.57344, 0.7599, 0.08333], [0.75, 0.40677, 0.90677], [0.92656, 0.58333, 0.2599], [0.42656, 0.2401, 0.91667], [0.25, 0.59323, 0.09323], [0.07344, 0.41667, 0.7401]]}, "structure_after_relaxing": {"cell_angstrom": [[4.9752, -4.6084, 0.0049], [4.9752, 4.6084, 0.0049], [-0.713, 0.0, 6.7437]], "symbols": ["In", "In", "Ni", "Ni", "Ni", "Ni", "Ni", "Ni", "In", "In", "Ni", "Ni", "Ni", "Ni", "Ni", "Ni", "Pb", "Pb", "Ni", "Ni", "Ni", "Ni", "Ni", "Ni"], "fractional_positions": [[0.08328, 0.24972, 0.08302], [0.24972, 0.08328, 0.58302], [0.23514, 0.42703, 0.41492], [0.41527, 0.0721, 0.24012], [0.59673, 0.24583, 0.59526], [0.0919, 0.9081, 0.25], [0.91957, 0.25896, 0.42881], [0.74104, 0.08043, 0.07119], [0.75028, 0.91672, 0.41697], [0.91672, 0.75028, 0.91697], [0.9081, 0.0919, 0.75], [0.08043, 0.74104, 0.57119], [0.25896, 0.91957, 0.92881], [0.76486, 0.57297, 0.58508], [0.58473, 0.9279, 0.75988], [0.40327, 0.75417, 0.40474], [0.41609, 0.58391, 0.75], [0.58391, 0.41609, 0.25], [0.57297, 0.76486, 0.08508], [0.75417, 0.40327, 0.90474], [0.9279, 0.58473, 0.25988], [0.42703, 0.23514, 0.91492], [0.24583, 0.59673, 0.09526], [0.0721, 0.41527, 0.74012]]}, "additives_sites": "One ordered arrangement, the lowest that the learned potential PET-MAD found on relaxing candidates. It also gave the starting volume.", "moments_from_a_parallel_start_bohr_magnetons": [-0.01, -0.01, 0.22, 0.24, 0.22, 0.29, 0.26, 0.26, -0.01, -0.01, 0.29, 0.26, 0.26, 0.22, 0.24, 0.22, -0.01, -0.01, 0.22, 0.22, 0.24, 0.22, 0.22, 0.24], "unused_percentage": "Where the design's additive is \"none\", nothing is added, and the percentage beside it has no effect.", "run_times": ["search of arrangements with the learned potential PET-MAD (24 atoms): 35 s on 16 vCPUs (Intel Xeon).", "r²SCAN relaxation of the cell (24 atoms): 545 s on 16 vCPUs (AMD EPYC).", "r²SCAN relaxation of the cell (24 atoms): 149 s on 60 vCPUs (AMD EPYC)."]}